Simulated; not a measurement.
{"title": "A matched pair for the selective deposition of Ru: RuCpEt(CO)₂, with AcOH as the inhibitor, on TiN(100) and on SiO₂", "precursor": "RuCpEt(CO)₂ [dicarbonyl(cyclopentadienyl)(ethyl)ruthenium]", "inhibitor": "AcOH [acetic acid]", "co-reactant": "H₂ [hydrogen]", "series": ["Selective deposition: each precursor, after AcOH [acetic acid], on two surfaces. The first is bare TiN(100), and the second is amorphous SiO₂ with 4.1 OH per nm²", "Selective deposition: RuCpEt(CO)₂ [dicarbonyl(cyclopentadienyl)(ethyl)ruthenium], after each inhibitor, on two surfaces. The first is bare TiN(100), and the second is amorphous SiO₂ with 4.1 OH per nm²"], "method": "Plane-wave PAW DFT, on periodic slabs. Learned potentials quenched any glass and proposed the poses and paths, and r²SCAN+rVV10 refined the lowest, so it gives the structures, bond lengths and charges. The other functionals' energies are single points on those structures, with hybrids only where the slab has a gap. A lower pose or path may exist, and only a few sorts of first reaction were searched. On a layer those were up to three sorts at what is left of the surface, and one attack on the inhibitor.", "known_errors": "Such calculations failed our test of whether they predict a measured selectivity. A kinetic rule, which we fixed beforehand, turned their energies into a call of growth on one surface, on the other, or with no selectivity. It was right for 22 of 50 published cases (44%), where always saying “no selectivity” is right for 25. Of the 25 selective cases it got 6 and had 3 backwards, and it called 9 of the other 25 selective. Where all the functionals agreed it was right for 19 of 38. On 24 further cases it got 11, as does that same guess. This tests the slabs, the energies and that rule together, and says nothing of any one energy's accuracy. The simpler comparisons of rates that are given here weren't tested themselves, and neither they nor the methods' agreement should be read as a forecast of whether or where a film grows. Each surface is one small, ideal patch, which is taken to stay as it is. A rate is that of the most reactive site that was found, however scarce, so a face with few such sites can seem as reactive as one with many. Steps, grain boundaries, dirt, later reactions, the precursor's decomposition in the gas and the growth of nuclei are left out, so a ratio of first steps' rates isn't a film's selectivity. This method's transition states missed our check against measurements: r²SCAN+rVV10 put 18 of 19, mostly of small molecules on silicon and metals, lower against the gas than experiments do, and was off by 0.38 eV on average (76% of their mean size, or 3.7 decades in a rate at 250 °C), and rev-vdW-DF2 by 0.30 eV (59%). A second check judged r²SCAN+rVV10's mean errors by pass marks that we fixed beforehand. Its measurements are mostly of small molecules, and its desorptions mostly of weakly bound ones, near 200 K. The 55 free-energy barriers to desorption from metals were 22% off, mostly too high, which passes, but is no better than guessing one value for all (rev-vdW-DF2 was 30% off, mostly too low, and misses). Without Au and Ag r²SCAN+rVV10's error is 32%, which would miss. The 31 on bare oxides and graphite were 18% off, which passes (rev-vdW-DF2 was 29% off, and misses). The 20 prefactors of desorption were 1.5 decades off, mostly too high, which only just passes, but is no better than guessing one value for all. The 16 free-energy barriers to a first reaction on metals were 26% off, mostly too low, which misses (rev-vdW-DF2 was 26% off, mostly too low, and misses). The 14 free-energy barriers to a layer's decomposition on metals were 51% off, mostly too high, which misses, and is no better than guessing one value for all (rev-vdW-DF2 was 50% off, and misses). The worst was four times too high, in a perfect layer that left its fragments no free site, and 3 more layers gave no value. The 10 chances that a precursor reacts at a collision were 4.2 decades off, too high in 8, which misses, and is no better than guessing one value for all (rev-vdW-DF2 was 4.0 decades off, too high in 8, and misses). About half of those references are our estimates from the dose that saturates a face, whereas the calculation is for its best site. The 12 chances that H₂ or CH₄ reacts at a collision with a metal were 1.6 decades off, too high in 12, which passes (rev-vdW-DF2 was 1.0 decades off, too high in 10, and passes). The 43 full layers' densities were 27% off, which misses. On metals the outcome was right for 42 of 43 molecules that react on heating, and 18 of 27 that leave whole, which misses. Another 5 of its slowest cases hadn't ended. No rate was checked for a precursor of Mo, Ru or Hf, on a native oxide, or for any precursor on a layer. The SiO₂ slab isn't in its lowest form. The values here count from the slab as it was prepared, unless they say otherwise.", "definitions": "Energies are electronic ones, in eV, with no zero-point term. A binding energy, a top and a reaction energy count from the surface and the molecule apart, and are negative where they lie lower. A reaction's top is its highest saddle, or what stands in for one, and its products may lie higher still. Its barrier is that top above the whole molecule's bound state, as it's given. No barrier was searched between that state and the gas or a path's start, so the desorption barrier is taken as the binding's size. A reaction's values are those of the site where its path was followed, and its product may lie lower at another. A table of the fastest reaction's rates takes each method's own fastest at each temperature. But on a layer each reaction's way in from the gas was followed too, and gives the top where it's the harder step. A layer's loss counts from the intact layer, with any co-reactant apart. It's that of one of the better-held molecules, so a weaker one may go sooner, and the last ones later. A method that has no value for it is given r²SCAN+rVV10's in the fates. Those and the uptakes are a freshly dosed layer's, before any co-reactant. A star marks what is bound to the surface, and ·H a molecule or ligand that has taken up a hydrogen.", "rates": {"about": "Rates are by transition-state theory, from each named method's energies on r²SCAN+rVV10's structures, with a value for each temperature. The spread is the range of the methods' logarithms. rev-vdW-DF2 and optB88-vdW are close kin, so their agreement shows little. Gases are ideal, with their translation, rigid rotation, symmetry number and spin. Calculated vibrations are r²SCAN+rVV10's harmonic ones, of the whole molecule and of the surface's light atoms that it engages. A small imaginary one counts as real, and any under 50 cm⁻¹ is raised to that. Estimated vibrations come from a rule of ours, which turns a gas's rigid motions into soft vibrations and is fitted to calculated ones, so their prefactors are only typical ones. On 919 calculated states, most of them outside that fit, it misses the free energy's thermal part by 12% on average (about 13-fold in a rate at 280 °C), and by far more with bulky ligands, so it's shifted to match a like calculated state where there is one. For a bulky precursor that is bonded or reacting on an insulator's layer, that shift instead comes from fits of ours to how tightly its structure is held, made on about 4,000 calculated states. With each face left out in turn, they miss those states' thermal part by 5% on average (about threefold in a rate at 250 °C). They're less sure in the most crowded states, and at a top that is no saddle. On a conductor's layer the same fits are used, and are less sure, since they were made on insulators. They're corrected there by half of their mean miss on the clean face, for that precursor or else for others. Every site is taken to cover 0.2 nm², to match the calculated one, to ignore its neighbours and to trap each molecule that strikes it while it's empty. Desorption follows from that by detailed balance. “At once” marks a constant over kT/h, about 10¹³ s⁻¹, where this theory fails and no spread is given. A reaction's rate is how fast an unreacted site is converted for good, if that were its only reaction. A product can fall back until its by-product leaves, or until a further step uses it up, which is assumed to take a second. Only the time that a site spends unreacted is counted, so a rate can exceed that step's. A layer's group that leaves as a molecule counts as lost only once it's in the gas. An H atom that splits off an arriving molecule on a metal is assumed not to return. The rate includes the wait for a molecule, so it can't exceed the collisions, and methods that all reach that limit may still differ on the barrier. Tunnelling, other conformers and a weakly bound molecule's free gliding are left out, so the spread isn't the whole error. These are single steps on an ideal face, and not rates of growth.", "celsius": [150, 250, 350], "pressures_Pa": {"inhibitor": 100, "co-reactant": 100}}, "surfaces": {"TiN(100)": {"is": "bare TiN(100)", "work_function_eV": {"r²SCAN+rVV10": 2.79}}, "SiO₂": {"is": "amorphous SiO₂ with 4.1 OH per nm²", "note": "This is one patch of 1.5 nm² of one glass, whose sites differ from each other and from other patches'. It has strained small rings, and hollows about 5 Å deep.", "slab's_band_edges_from_the_vacuum_eV": {"r²SCAN+rVV10": {"highest_filled": -8.15, "lowest_empty": -1.93}, "HSE06-D3(BJ)": {"highest_filled": -9.09, "lowest_empty": -1.75}}}}, "precursor_on_the_clean_surfaces": {"TiN(100)": {"cell": "1.16 nm², 104 atoms before the gas, 3×3 k-points and 540 eV", "whole_molecule": {"held_by": "4 bonds between its C and the face's Ti and 2 bonds between its O and the face's Ti", "shortest_distances_Å": {"its C to the face's Ti": 2.24, "its O to the face's Ti": 2.13}, "its_most_stretched_bond": "C–O, by 7%", "bader_charge_of_the_bound_molecule_e": -1.21, "binding_energy_eV": {"r²SCAN+rVV10": -1.76, "rev-vdW-DF2": -1.28, "optB88-vdW": -1.52, "spread": "0.48 eV (27%)"}, "vibrations": "calculated", "desorption": {"log10_prefactor_per_second_at_250_C": 19.5, "log10_rate_constant_per_second": {"r²SCAN+rVV10": [-1.1, 2.9, 5.5], "rev-vdW-DF2": [4.6, 7.5, 9.4], "optB88-vdW": [5.1, 7.4]}}}, "fastest_reaction_by_r²SCAN+rVV10_at_250_C": {"equation": "RuCpEt(CO)₂ → Ru(C₅H₅)(CO)₂* + Et*", "doubts": ["Some of these results are doubtful; see the notes after them."], "sort": "scission of its Ru–Et bond", "lengths_at_its_top_Å": {"Ru–C, parting": 2.69}, "bader_charge_of_the_gas's_atoms_at_its_end_e": -1.23, "barrier_eV": {"r²SCAN+rVV10": 1.43, "rev-vdW-DF2": 1.22, "optB88-vdW": 1.23, "spread": "0.21 eV (15%)"}, "top_eV": {"r²SCAN+rVV10": -0.33, "rev-vdW-DF2": -0.06, "optB88-vdW": -0.29, "spread": "0.27 eV (82%)"}, "reaction_energy_eV": {"r²SCAN+rVV10": -2.45, "rev-vdW-DF2": -1.82, "optB88-vdW": -2.15, "spread": "0.63 eV (26%)"}, "vibrations": "calculated", "log10_prefactor_per_second_at_250_C": 15.3, "notes_on_the_results": {"doubts": ["Its reaction energy is that of a lower form of the product, to which no way was calculated."]}}, "log10_rate_of_the_fastest_reaction_per_site_per_second": {"rev-vdW-DF2": [0.1, 0.1, -0.3], "optB88-vdW": [0.6, 2.4, 1.9]}, "other_reactions": [{"equation": "RuCpEt(CO)₂ → RuC₉H₁₀O₂*, with new covalent bonds", "doubts": ["Some of these results are doubtful; see the notes after them."], "r²SCAN+rVV10": {"top_eV": -0.88, "reaction_energy_eV": -1.43}, "notes_on_the_results": {"doubts": ["At 250 °C its product mostly falls back.", "Its saddle is very loose, or another motion's."]}}, {"equation": "RuCpEt(CO)₂ → Ru(C₅H₅)Et(CO)* + CO*", "doubts": ["Some of these results are doubtful; see the notes after them."], "r²SCAN+rVV10": {"reaction_energy_eV": -1.26}, "notes_on_the_results": {"doubts": ["At 250 °C its product mostly falls back.", "Its reaction energy is that of a lower form of the product, to which no way was calculated."]}}, {"equation": "RuCpEt(CO)₂ → C₉H₉O₂Ru* + H*, by C–H scission, with the H going to the face's N", "r²SCAN+rVV10": {"top_eV": -0.11, "reaction_energy_eV": -0.49}, "notes_on_the_results": {"doubts": ["At 250 °C its product mostly falls back."]}}]}, "SiO₂": {"cell": "1.45 nm², 101 atoms before the gas, 1×1 k-points and 540 eV", "doubts": ["Some of these results are doubtful; see the notes after them."], "whole_molecule": {"held_by": "2 hydrogen bonds between its O and the face's H", "shortest_distances_Å": {"its O to the face's H": 1.78}, "bader_charge_of_the_bound_molecule_e": 0.03, "binding_energy_eV": {"r²SCAN+rVV10": -1.08, "rev-vdW-DF2": -0.96, "optB88-vdW": -1.32, "HSE06-D3(BJ)": -1.16, "ωB97M-V": -1.03, "spread": "0.36 eV (33%)"}, "vibrations": "calculated", "desorption": {"log10_prefactor_per_second_at_250_C": 19.2, "log10_rate_constant_per_second": {"r²SCAN+rVV10": [7.8, 11.4], "rev-vdW-DF2": [9.1, 11.1, 12.4], "optB88-vdW": [4.9, 7.6, 9.5], "HSE06-D3(BJ)": [6.8, 9.2, 10.8], "ωB97M-V": [8.3, 10.4, 11.8]}}}, "fastest_reaction_by_r²SCAN+rVV10_at_250_C": {"equation": "O–H* + RuCpEt(CO)₂ → O–Ru(C₅H₅)(CO)₂* + C₂H₆", "doubts": ["Its top is the highest structure on the lowest way through all that DFT's search calculated, and may be no true saddle.", "Some of these results are doubtful; see the notes after them."], "sort": "exchange of its Et with the face's O–H", "lengths_at_its_top_Å": {"O–H, parting": 1.42, "Ru–C, parting": 2.34, "H–C, forming": 1.39, "Ru–O, forming": 3.1}, "barrier_eV": {"r²SCAN+rVV10": 1.19, "rev-vdW-DF2": 1.11, "optB88-vdW": 1.16, "HSE06-D3(BJ)": 1.22, "ωB97M-V": 1.09, "spread": "0.13 eV (11%)"}, "top_eV": {"r²SCAN+rVV10": 0.11, "rev-vdW-DF2": 0.14, "optB88-vdW": -0.16, "HSE06-D3(BJ)": 0.06, "ωB97M-V": 0.06, "spread": "0.30 eV (273%)"}, "reaction_energy_with_the_by_product_in_the_gas_eV": {"r²SCAN+rVV10": -1.17, "rev-vdW-DF2": -1.12, "optB88-vdW": -1.42, "HSE06-D3(BJ)": -1.27, "ωB97M-V": -1.4, "spread": "0.30 eV (26%)"}, "desorption_barrier_of_the_by_product_eV": {"r²SCAN+rVV10": 0.19, "rev-vdW-DF2": 0.16, "optB88-vdW": 0.24, "HSE06-D3(BJ)": 0.19, "ωB97M-V": 0.19, "spread": "0.08 eV (42%)"}, "vibrations": "calculated", "log10_prefactor_per_second_at_250_C": 14.1, "notes_on_the_results": {"doubts": ["An approximate top stands in for its transition state, so its rate is rough."]}}, "log10_rate_of_the_fastest_reaction_per_site_per_second": {"r²SCAN+rVV10": [-2.1, -2.0, -1.8], "rev-vdW-DF2": [-2.5, -2.2, -2.0], "optB88-vdW": [1.0, 0.6, 0.4], "HSE06-D3(BJ)": [-1.4], "ωB97M-V": [-1.4, -1.4]}, "other_reactions": [{"equation": "O–H* + RuCpEt(CO)₂ → O–RuEt(CO)₂* + CpH", "doubts": ["Some of these results are doubtful; see the notes after them."], "r²SCAN+rVV10": {"top_eV": 0.49, "reaction_energy_with_the_by_product_in_the_gas_eV": 1.08, "the_same_with_the_product_settled_to_a_lower_form_which_the_rates_do_not_use_eV": 0.85}, "notes_on_the_results": {"doubts": ["Its rate has the by-product leave before the product takes its settled form, which has more bonds to the face. If the two go together, the reaction may last more readily than its rate says, by up to 2.1 decades in r²SCAN+rVV10 at 250 °C."]}}, {"equation": "RuCpEt(CO)₂ → Ru(C₅H₅)Et(CO)* + CO", "r²SCAN+rVV10": {"reaction_energy_with_the_by_product_in_the_gas_eV": 1.46, "the_same_with_the_product_settled_to_a_lower_form_which_the_rates_do_not_use_eV": 1.31}}], "notes_on_the_results": {"doubts": ["D3's coefficients for Ru switch near these structures, by a step of about 0.08 eV for each such atom, so HSE06-D3(BJ)'s values are less sure."]}}}, "inhibitor_on_the_clean_surfaces": {"TiN(100)": {"cell": "1.16 nm², 104 atoms before the gas, 3×3 k-points and 540 eV", "doubts": ["Some of these results are doubtful; see the notes after them."], "whole_molecule": {"held_by": "1 bond between its O and the face's Ti and 1 hydrogen bond between its H and the face's N", "shortest_distances_Å": {"its O to the face's Ti": 2.17, "its H to the face's N": 1.56}, "its_most_stretched_bond": "O–H, by 9%", "bader_charge_of_the_bound_molecule_e": -0.11, "binding_energy_eV": {"r²SCAN+rVV10": -1.21, "rev-vdW-DF2": -1.04, "optB88-vdW": -1.12, "spread": "0.17 eV (14%)"}, "vibrations": "calculated", "desorption": {"log10_prefactor_per_second_at_250_C": 17.2, "log10_rate_constant_per_second": {"r²SCAN+rVV10": [3.3, 5.9, 7.7], "rev-vdW-DF2": [5.2, 7.5, 9.1], "optB88-vdW": [4.4, 6.8, 8.5], "spread": [1.9, 1.6, 1.4]}}}, "fastest_reaction_by_r²SCAN+rVV10_at_250_C": {"equation": "AcOH → OAc* + H*, by O–H scission, with the H going to the face's N", "sort": "scission of its O–H bond at the face's N", "lengths_at_its_top_Å": {"O–H, parting": 1.17, "H–N, forming": 1.35}, "bader_charge_of_the_gas's_atoms_at_its_end_e": -0.4, "barrier_eV": {"r²SCAN+rVV10": 0.02, "rev-vdW-DF2": 0.03, "optB88-vdW": 0.04, "spread": "0.02 eV"}, "top_eV": {"r²SCAN+rVV10": -1.19, "rev-vdW-DF2": -1.01, "optB88-vdW": -1.08, "spread": "0.18 eV (15%)"}, "reaction_energy_eV": {"r²SCAN+rVV10": -1.87, "rev-vdW-DF2": -1.57}, "vibrations": "calculated"}, "log10_rate_of_the_fastest_reaction_per_site_per_second": {"r²SCAN+rVV10": [5.5, 5.5, 5.4], "rev-vdW-DF2": [5.5, 5.5, 5.4], "optB88-vdW": [5.5, 5.5, 5.4], "spread": [0.0, 0.0, 0.0]}, "notes_on_the_results": {"doubts": ["The program warned of the electronic state or energy of the bound molecule (density in vacuum)."]}}, "SiO₂": {"cell": "1.45 nm², 101 atoms before the gas, 1×1 k-points and 540 eV", "whole_molecule": {"held_by": "2 hydrogen bonds between its O and the face's H and 1 hydrogen bond between its H and the face's O", "shortest_distances_Å": {"its O to the face's H": 1.74, "its H to the face's O": 1.82}, "bader_charge_of_the_bound_molecule_e": 0.03, "binding_energy_eV": {"r²SCAN+rVV10": -1.1, "rev-vdW-DF2": -1.05, "optB88-vdW": -1.18, "HSE06-D3(BJ)": -1.12, "ωB97M-V": -1.06, "spread": "0.13 eV (12%)"}, "vibrations": "calculated", "desorption": {"log10_prefactor_per_second_at_250_C": 17.8, "log10_rate_constant_per_second": {"r²SCAN+rVV10": [5.9, 8.2, 9.7], "rev-vdW-DF2": [6.5, 8.7, 10.1], "optB88-vdW": [4.9, 7.4, 9.0], "HSE06-D3(BJ)": [5.7, 8.0, 9.6], "ωB97M-V": [6.4, 8.6]}}}, "fastest_reaction_by_r²SCAN+rVV10_at_250_C": {"equation": "OH* + AcOH → OAc* + H₂O", "sort": "condensation of its O–H with the face's O–H group", "lengths_at_its_top_Å": {"O–H, parting": 1.17, "Si–O, parting": 1.78, "H–O, forming": 1.22, "Si–O, forming": 1.84}, "barrier_eV": {"r²SCAN+rVV10": 1.08, "rev-vdW-DF2": 1.09, "optB88-vdW": 1.15, "HSE06-D3(BJ)": 1.16, "ωB97M-V": 1.15, "spread": "0.08 eV (7%)"}, "top_eV": {"r²SCAN+rVV10": -0.02, "rev-vdW-DF2": 0.04, "optB88-vdW": -0.04, "HSE06-D3(BJ)": 0.04, "ωB97M-V": 0.09, "spread": "0.13 eV"}, "reaction_energy_with_the_by_product_in_the_gas_eV": {"r²SCAN+rVV10": 0.02, "rev-vdW-DF2": 0.08, "optB88-vdW": -0.01, "HSE06-D3(BJ)": 0.03, "ωB97M-V": -0.02, "spread": "0.10 eV"}, "the_same_with_the_product_settled_to_a_lower_form_which_the_rates_do_not_use_eV": {"r²SCAN+rVV10": -0.14, "rev-vdW-DF2": -0.14, "optB88-vdW": -0.2, "HSE06-D3(BJ)": -0.17, "ωB97M-V": -0.16, "spread": "0.06 eV (43%)"}, "desorption_barrier_of_the_by_product_eV": {"r²SCAN+rVV10": 0.55, "rev-vdW-DF2": 0.53, "optB88-vdW": 0.59, "HSE06-D3(BJ)": 0.54, "ωB97M-V": 0.48, "spread": "0.11 eV (20%)"}, "vibrations": "calculated", "log10_prefactor_per_second_at_250_C": 12.2}, "log10_rate_of_the_fastest_reaction_per_site_per_second": {"r²SCAN+rVV10": [-0.1, 0.0, 0.0], "rev-vdW-DF2": [-0.7, -0.6, -0.6], "optB88-vdW": [-0.5, 0.1, 0.1], "HSE06-D3(BJ)": [-0.9, -0.6, -0.6], "ωB97M-V": [-1.3, -1.1, -0.9], "spread": [1.2, 1.2, 1.0]}, "other_reactions": [{"equation": "AcOH → OAc* + H*, by O–H scission, opening one of the face's Si–O bonds", "doubts": ["Its top is the highest structure on the lowest way through all that DFT's search calculated, and may be no true saddle.", "Some of these results are doubtful; see the notes after them."], "r²SCAN+rVV10": {"top_eV": -0.06, "reaction_energy_eV": -0.92}, "notes_on_the_results": {"doubts": ["At 250 °C its product mostly falls back.", "Its top has no imaginary vibration among the atoms that were moved, so it's very flat, or needs more of the face to move."]}}]}}, "inhibitor_layers": {"TiN(100)": {"form": "a layer of C₂H₃O₂ from AcOH, held by O–Ti bonds (AcOH → C₂H₃O₂* + ½ H₂)", "molecules_per_nm2": 5.6, "height_Å": 4.5, "bonds_to_the_face": {"O–Ti": {"for_each_molecule": 2.0, "mean_Å": 2.05}}, "share_of_the_face_hidden_from_above": 0.87, "widest_opening_with_one_missing_Å": 4.1, "energy_of_adding_the_first_eV": {"r²SCAN+rVV10": -2.52, "rev-vdW-DF2": -2.22, "optB88-vdW": -2.38, "spread": "0.30 eV (12%)"}, "loss_by_heat": {"equation": "C₂H₃O₂* → C₂H₃O* + O*", "doubts": ["An acid's layer on a metal may also decompose by C–H scission, which wasn't searched, and so may go far sooner than this.", "Some of these results are doubtful; see the notes after them."], "top_eV": {"r²SCAN+rVV10": 2.25, "rev-vdW-DF2": 2.33, "optB88-vdW": 2.22, "spread": "0.11 eV (5%)"}, "reaction_energy_eV": {"r²SCAN+rVV10": 1.97, "rev-vdW-DF2": 2.08, "optB88-vdW": 1.93, "spread": "0.15 eV (8%)"}, "vibrations": "calculated and estimated", "log10_rate_of_crossing_its_top_per_molecule_per_second": {"r²SCAN+rVV10": [-13.0, -7.9, -4.5], "rev-vdW-DF2": [-13.8, -8.6, -5.1], "optB88-vdW": [-12.5, -7.6, -4.2], "spread": [1.3, 1.0, 0.9]}, "notes_on_the_results": {"doubts": ["By r²SCAN+rVV10 at 250 °C its product mostly falls back, so its rate of crossing is an upper limit on its decomposing by this path.", "In C₂H₃O₂* → C₂H₃O* + O* nothing was followed to the gas. Its products lie where the path ended, which may be far above their lowest places. So the molecule may decompose nearly as fast as it crosses that top."]}}, "loss_by_H₂": {"equation": "C₂H₃O₂* + H₂ → AcOH + H*", "doubts": ["Some of these results are doubtful; see the notes after them."], "top_eV": {"r²SCAN+rVV10": 1.11, "rev-vdW-DF2": 1.13, "optB88-vdW": 1.1, "spread": "0.03 eV (3%)"}, "note": "In r²SCAN+rVV10 its top is crossed far faster than this, and the rate is set by the escape of what leaves.", "reaction_energy_with_the_by_product_adsorbed_eV": {"r²SCAN+rVV10": 1.04, "rev-vdW-DF2": 1.06, "optB88-vdW": 1.09, "spread": "0.05 eV (5%)"}, "reaction_energy_with_the_by_product_in_the_gas_eV": {"r²SCAN+rVV10": 2.88, "rev-vdW-DF2": 2.73, "optB88-vdW": 2.93, "spread": "0.20 eV (7%)"}, "vibrations": "calculated", "log10_rate_per_molecule_per_second": {"r²SCAN+rVV10": [-26.1, -19.5, -15.0], "rev-vdW-DF2": [-24.4, -18.1, -13.8], "optB88-vdW": [-26.7, -20.0, -15.4], "spread": [1.9, 1.6]}, "notes_on_the_results": {"doubts": ["Another proposed path, which might be lower, came to nothing in DFT.", "Its saddle is very loose, or another motion's."]}}}, "SiO₂": {"form": "a layer of C₂H₃O₂ from AcOH, held by O–Si bonds, in place of some of the face's OH (AcOH + OH* → C₂H₃O₂* + H₂O)", "molecules_in_the_cell": 5, "molecules_per_nm2": 3.4, "height_Å": 2.2, "bonds_to_the_face": {"O–Si": {"for_each_molecule": 1.0, "mean_Å": 1.65}}, "hydrogen_bonds": {"the face's O–H to its O": {"for_each_molecule": 0.2, "mean_Å": 1.73}}, "share_of_the_face_hidden_from_above": 0.6, "widest_opening_from_above_Å": 4.5, "widest_opening_with_one_missing_Å": 7.0, "face's_protons_left_in_the_cell": {"O–H": 1}, "energy_of_adding_the_first_eV": {"r²SCAN+rVV10": -0.14, "rev-vdW-DF2": -0.14, "optB88-vdW": -0.2, "HSE06-D3(BJ)": -0.17, "ωB97M-V": -0.16, "spread": "0.06 eV (43%)"}, "loss_by_heat": {"equation": "C₂H₃O₂* + H* → AcOH", "doubts": ["Some of these results are doubtful; see the notes after them."], "top_eV": {"r²SCAN+rVV10": 1.04, "rev-vdW-DF2": 0.92, "optB88-vdW": 0.96, "HSE06-D3(BJ)": 1.13, "ωB97M-V": 1.04, "spread": "0.21 eV (20%)"}, "reaction_energy_with_the_by_product_in_the_gas_eV": {"r²SCAN+rVV10": 1.58, "rev-vdW-DF2": 1.35, "optB88-vdW": 1.54, "HSE06-D3(BJ)": 1.57, "ωB97M-V": 1.6, "spread": "0.25 eV (16%)"}, "vibrations": "calculated", "log10_rate_per_molecule_per_second": {"r²SCAN+rVV10": [0.2, 3.3, 5.2], "rev-vdW-DF2": [2.6, 4.8, 6.3], "optB88-vdW": [0.8, 3.9, 5.8], "HSE06-D3(BJ)": [0.0, 2.8, 4.6], "ωB97M-V": [0.0, 3.3, 5.2], "spread": [2.6, 2.0]}, "notes_on_the_results": {"doubts": ["The step C₂H₃O₂* + H* → AcOH uses up a cell's 1 remaining acidic H, so by itself it can take at most 1 of its 5 molecules, and only thins the layer.", "The layer is crowded, in that its weakest molecule gains 0.3 eV less than a lone one in r²SCAN+rVV10. Any one molecule's loss can relieve that, so a fast loss may only thin the layer."]}}, "loss_by_H₂": {"equation": "C₂H₃O₂* + H₂ → AcOH + H*", "doubts": ["Some of these results are doubtful; see the notes after them."], "top_eV": {"r²SCAN+rVV10": 1.58, "rev-vdW-DF2": 1.58, "optB88-vdW": 1.64, "HSE06-D3(BJ)": 1.6, "ωB97M-V": 1.76, "spread": "0.18 eV (11%)"}, "reaction_energy_with_the_by_product_in_the_gas_eV": {"r²SCAN+rVV10": 1.15, "rev-vdW-DF2": 1.04, "optB88-vdW": 1.22, "HSE06-D3(BJ)": 1.04, "ωB97M-V": 1.14, "spread": "0.18 eV (16%)"}, "vibrations": "calculated", "log10_rate_per_molecule_per_second": {"r²SCAN+rVV10": [-16.6, -12.8, -10.3], "rev-vdW-DF2": [-16.5, -12.8, -10.2], "optB88-vdW": [-17.3, -13.4, -10.8], "HSE06-D3(BJ)": [-16.8, -13.0, -10.4], "ωB97M-V": [-18.7, -14.5, -11.7], "spread": [2.2]}, "notes_on_the_results": {"doubts": ["The layer is crowded, in that its weakest molecule gains 0.3 eV less than a lone one in r²SCAN+rVV10. Any one molecule's loss can relieve that, so a fast loss may only thin the layer."]}}}}, "precursor_on_a_full_layer": {"TiN(100)": {"cell": "1.78 nm², with 230 atoms in the slab and its layer, 2×2 k-points and a cutoff of 540 eV", "not_searched": ["The clean face's reaction RuCpEt(CO)₂ → C₉H₉O₂Ru* + H*, by C–H scission, with the H going to the face's N wasn't searched here.", "The clean face's reaction RuCpEt(CO)₂ → RuC₉H₁₀O₂*, with new covalent bonds wasn't searched here."], "whole_molecule": {"held_by": "no bond or hydrogen bond, going by distances", "shortest_distances_Å": {"its H to an inhibitor's H": 2.2}, "height_of_its_Ru_above_the_undisturbed_layer's_highest_heavy_atom_Å": 3.5, "bader_charge_of_the_bound_molecule_e": 0.0, "binding_energy_eV": {"r²SCAN+rVV10": -0.47, "rev-vdW-DF2": -0.36, "optB88-vdW": -0.59, "spread": "0.23 eV (49%)"}, "vibrations": "estimated", "desorption": {"log10_rate_constant_per_second": {"r²SCAN+rVV10": ["at once", "at once", "at once"], "rev-vdW-DF2": ["at once", "at once", "at once"], "optB88-vdW": [12.3, "at once", "at once"]}}}, "fastest_reaction_by_r²SCAN+rVV10_at_250_C": {"equation": "RuCpEt(CO)₂ → Ru(C₅H₅)Et(CO)* + CO*", "doubts": ["Some of these results are doubtful; see the notes after them."], "sort": "scission of its Ru–CO bond", "lengths_at_its_top_Å": {"Ru–C, parting": 3.2}, "vibrations": "estimated", "log10_prefactor_per_second_at_250_C": 12.8, "notes_on_the_results": {"doubts": ["By r²SCAN+rVV10 at 250 °C its product mostly falls back, so its rate rests on the assumed further step, and would be higher if that is quicker.", "Its saddle wasn't followed down to the reactants and the products.", "Its product is a neutral RuC₉H₁₀O₂ with no bond to the face or the layer, which could desorb. That wasn't calculated, so its rate isn't that of anything's staying, and leaves out any escape before that product falls back."]}}, "log10_rate_of_the_fastest_reaction_per_site_per_second": {"r²SCAN+rVV10": [-33.1, -29.3, -26.6], "rev-vdW-DF2": [-33.7, -29.7, -27.0], "optB88-vdW": [-30.6, -27.2, -24.9], "spread": [3.1, 2.5, 2.1]}, "other_reactions": [{"equation": "RuCpEt(CO)₂ → Ru(C₅H₅)(CO)₂* + Et*, where the product has changes beyond this equation (1 C–O bond formed with an inhibitor's O)", "doubts": ["Some of these results are doubtful; see the notes after them."], "notes_on_the_results": {"doubts": ["At 250 °C its product mostly falls back.", "Its saddle wasn't followed down to the reactants and the products.", "Its product has a RuC₇H₅O₂ with no bond to the face or the layer. Whether that would stay wasn't calculated.", "Other bonds changed too, or an inhibitor was pushed up, and the energies include that."]}}]}, "SiO₂": {"note": "These take the layer as given, though r²SCAN+rVV10 doesn't show it to stay at 150 or 250 or 350 °C.", "cell": "1.45 nm², with 126 atoms in the slab and its layer, 1×1 k-points and a cutoff of 540 eV", "doubts": ["Some of these results are doubtful; see the notes after them."], "whole_molecule": {"held_by": "no bond or hydrogen bond, going by distances", "shortest_distances_Å": {"its H to an inhibitor's O": 2.45}, "height_of_its_Ru_above_the_undisturbed_layer's_highest_heavy_atom_Å": 0.8, "bader_charge_of_the_bound_molecule_e": 0.0, "binding_energy_eV": {"r²SCAN+rVV10": -0.73, "rev-vdW-DF2": -0.65, "optB88-vdW": -0.95, "HSE06-D3(BJ)": -0.75, "ωB97M-V": -0.79, "spread": "0.30 eV (41%)"}, "vibrations": "estimated", "desorption": {"log10_prefactor_per_second_at_250_C": 17.9, "log10_rate_constant_per_second": {"r²SCAN+rVV10": [10.5, 12.0, 12.9], "rev-vdW-DF2": [11.5, 12.7, "at once"], "optB88-vdW": [7.9, 9.9, 11.1], "HSE06-D3(BJ)": [10.3, 11.8, 12.7], "ωB97M-V": [9.9, 11.4, 12.5], "spread": [3.6, 2.8, null]}}}, "fastest_reaction_by_r²SCAN+rVV10_at_250_C": {"equation": "O–H* + RuCpEt(CO)₂ → O–RuEt(CO)₂* + CpH", "sort": "exchange of its C₅H₅ with the face's O–H", "lengths_at_its_top_Å": {"O–H, parting": 1.26, "H–C, forming": 1.39, "Ru–O, forming": 2.52}, "reaction_energy_with_the_by_product_in_the_gas_eV": {"r²SCAN+rVV10": 0.89, "rev-vdW-DF2": 1.0, "optB88-vdW": 0.68, "HSE06-D3(BJ)": 1.0, "ωB97M-V": 1.02, "spread": "0.34 eV (38%)"}, "desorption_barrier_of_the_by_product_eV": {"r²SCAN+rVV10": 0.25, "rev-vdW-DF2": 0.11, "optB88-vdW": 0.24, "HSE06-D3(BJ)": 0.04, "ωB97M-V": 0.35, "spread": "0.31 eV (124%)"}, "vibrations": "estimated", "log10_prefactor_per_second_at_250_C": 12.0}, "log10_rate_of_the_fastest_reaction_per_site_per_second": {"r²SCAN+rVV10": [-21.8, -18.0, -15.3], "rev-vdW-DF2": [-22.8, -18.7, -15.8], "optB88-vdW": [-17.5, -14.4, -12.2], "HSE06-D3(BJ)": [-20.7, -16.9, -14.4], "ωB97M-V": [-16.7, -13.7, -11.6], "spread": [6.1, 5.0, 4.2]}, "other_reactions": [{"equation": "O–H* + RuCpEt(CO)₂ → O–Ru(C₅H₅)(CO)₂* + C₂H₆", "doubts": ["Its way in between the inhibitors wasn't followed all the way from the gas, and may have a higher point.", "Some of these results are doubtful; see the notes after them."], "r²SCAN+rVV10": {"reaction_energy_with_the_by_product_in_the_gas_eV": 0.73}, "notes_on_the_results": {"doubts": ["Its saddle wasn't followed down to the reactants and the products."]}}, {"equation": "RuCpEt(CO)₂ → Ru(C₅H₅)Et(CO)* + CO", "doubts": ["Some of these results are doubtful; see the notes after them."], "r²SCAN+rVV10": {"reaction_energy_with_the_by_product_in_the_gas_eV": 1.71}, "notes_on_the_results": {"doubts": ["Its saddle wasn't followed down to the reactants and the products."]}}, {"equation": "[C₂H₃O₂]* + RuCpEt(CO)₂ → [C₂H₃O₂]Ru(C₅H₅)Et(CO)* + CO, where the inhibitor's group is in square brackets", "doubts": ["Some of these results are doubtful; see the notes after them."], "r²SCAN+rVV10": {"reaction_energy_with_the_by_product_in_the_gas_eV": 1.28}, "notes_on_the_results": {"doubts": ["Its saddle wasn't followed down to the reactants and the products."]}}], "notes_on_the_results": {"doubts": ["D3's coefficients for Ru switch near these structures, by a step of about 0.11 eV for each such atom, so HSE06-D3(BJ)'s values are less sure."]}}}, "precursor_on_a_layer_with_one_molecule_missing": {"TiN(100)": {"cell": "1.78 nm², with 223 atoms in the slab and its layer, 2×2 k-points and a cutoff of 540 eV", "not_searched": ["The clean face's reaction RuCpEt(CO)₂ → C₉H₉O₂Ru* + H*, by C–H scission, with the H going to the face's N wasn't searched here.", "The clean face's reaction RuCpEt(CO)₂ → RuC₉H₁₀O₂*, with new covalent bonds wasn't searched here."], "whole_molecule": {"held_by": "no bond or hydrogen bond, going by distances", "shortest_distances_Å": {"its C to the face's Ti": 3.18}, "height_of_its_Ru_above_the_undisturbed_layer's_highest_heavy_atom_Å": 1.0, "bader_charge_of_the_bound_molecule_e": -0.01, "binding_energy_eV": {"r²SCAN+rVV10": -1.24, "rev-vdW-DF2": -1.04, "optB88-vdW": -1.36, "spread": "0.32 eV (26%)"}, "vibrations": "estimated", "desorption": {"log10_prefactor_per_second_at_250_C": 17.9, "log10_rate_constant_per_second": {"r²SCAN+rVV10": [4.5, 7.1, 8.8], "rev-vdW-DF2": [6.9, 9.1, 10.5], "optB88-vdW": [3.1, 5.9, 7.8], "spread": [3.8, 3.2, 2.7]}}}, "fastest_reaction_by_r²SCAN+rVV10_at_250_C": {"equation": "RuCpEt(CO)₂ → Ru(C₅H₅)(CO)₂* + Et*", "doubts": ["Some of these results are doubtful; see the notes after them."], "sort": "scission of its Ru–Et bond", "lengths_at_its_top_Å": {"Ru–C, parting": 3.02}, "barrier_eV": {"r²SCAN+rVV10": 1.71, "rev-vdW-DF2": 1.82, "optB88-vdW": 1.74, "spread": "0.11 eV (6%)"}, "reaction_energy_eV": {"r²SCAN+rVV10": -0.46, "rev-vdW-DF2": 0.02, "optB88-vdW": -0.44, "spread": "0.48 eV (104%)"}, "vibrations": "estimated", "log10_prefactor_per_second_at_250_C": 11.8, "notes_on_the_results": {"doubts": ["By r²SCAN+rVV10 at 250 °C its product mostly falls back, so its rate rests on the assumed further step, and would be higher if that is quicker, as when its parts move apart on the metal or one of them desorbs."]}}, "log10_rate_of_the_fastest_reaction_per_site_per_second": {"r²SCAN+rVV10": [-10.8, -11.4], "rev-vdW-DF2": [-15.5, -15.4, -15.3], "optB88-vdW": [-11.2, -11.0, -11.6]}, "other_reactions": [{"equation": "RuCpEt(CO)₂ → Ru(C₅H₅)Et(CO)* + CO*", "r²SCAN+rVV10": {"reaction_energy_eV": 0.55}, "notes_on_the_results": {"doubts": ["At 250 °C its product mostly falls back."]}}]}, "SiO₂": {"note": "These take the layer as given, though r²SCAN+rVV10 doesn't show it to stay at 150 or 250 or 350 °C.", "cell": "1.45 nm², with 121 atoms in the slab and its layer, 1×1 k-points and a cutoff of 540 eV", "doubts": ["Some of these results are doubtful; see the notes after them."], "whole_molecule": {"held_by": "no bond or hydrogen bond, going by distances", "shortest_distances_Å": {"its O to an inhibitor's C": 2.86}, "height_of_its_Ru_above_the_undisturbed_layer's_highest_heavy_atom_Å": -0.1, "bader_charge_of_the_bound_molecule_e": 0.0, "binding_energy_eV": {"r²SCAN+rVV10": -0.75, "rev-vdW-DF2": -0.62, "optB88-vdW": -0.91, "HSE06-D3(BJ)": -0.74, "ωB97M-V": -0.8, "spread": "0.29 eV (39%)"}, "vibrations": "estimated", "desorption": {"log10_prefactor_per_second_at_250_C": 17.9, "log10_rate_constant_per_second": {"r²SCAN+rVV10": [10.4, 11.8, 12.8], "rev-vdW-DF2": [11.9, "at once", "at once"], "optB88-vdW": [8.4, 10.2, 11.5], "HSE06-D3(BJ)": [10.5, 11.9, 12.9], "ωB97M-V": [9.7, 11.3, 12.4], "spread": [3.5, null, null]}}}, "fastest_reaction_by_r²SCAN+rVV10_at_250_C": {"equation": "O–H* + RuCpEt(CO)₂ → O–RuEt(CO)₂* + CpH", "sort": "exchange of its C₅H₅ with the face's O–H", "lengths_at_its_top_Å": {"O–H, parting": 1.18, "H–C, forming": 1.46, "Ru–O, forming": 2.2}, "barrier_eV": {"r²SCAN+rVV10": 1.54, "rev-vdW-DF2": 1.49, "optB88-vdW": 1.38, "HSE06-D3(BJ)": 1.59, "ωB97M-V": 1.93, "spread": "0.55 eV (36%)"}, "reaction_energy_with_the_by_product_in_the_gas_eV": {"r²SCAN+rVV10": 1.06, "rev-vdW-DF2": 1.05, "optB88-vdW": 0.72, "HSE06-D3(BJ)": 1.03, "ωB97M-V": 1.25, "spread": "0.53 eV (50%)"}, "desorption_barrier_of_the_by_product_eV": {"r²SCAN+rVV10": 0.88, "rev-vdW-DF2": 0.78, "optB88-vdW": 0.92, "HSE06-D3(BJ)": 0.81, "ωB97M-V": 0.97, "spread": "0.19 eV (22%)"}, "vibrations": "calculated and estimated", "log10_prefactor_per_second_at_250_C": 12.3}, "log10_rate_of_the_fastest_reaction_per_site_per_second": {"r²SCAN+rVV10": [-10.6, -8.9, -7.7], "rev-vdW-DF2": [-11.6, -9.7, -8.4], "optB88-vdW": [-6.7, -5.7, -5.1], "HSE06-D3(BJ)": [-11.3, -9.5, -8.2], "ωB97M-V": [-11.2, -9.3, -8.0], "spread": [4.9, 4.0, 3.3]}, "other_reactions": [{"equation": "O–H* + RuCpEt(CO)₂ → O–Ru(C₅H₅)(CO)₂* + C₂H₆", "r²SCAN+rVV10": {"reaction_energy_with_the_by_product_in_the_gas_eV": -0.39}}, {"equation": "RuCpEt(CO)₂ → Ru(C₅H₅)Et(CO)* + CO", "doubts": ["Some of these results are doubtful; see the notes after them."], "r²SCAN+rVV10": {"reaction_energy_with_the_by_product_in_the_gas_eV": 1.58}, "notes_on_the_results": {"doubts": ["Its saddle wasn't followed down to the reactants and the products."]}}, {"equation": "[C₂H₃O₂]* + RuCpEt(CO)₂ → [C₂H₃O₂]Ru(C₅H₅)Et(CO)* + CO, where the inhibitor's group is in square brackets", "doubts": ["Some of these results are doubtful; see the notes after them."], "r²SCAN+rVV10": {"reaction_energy_with_the_by_product_in_the_gas_eV": 1.37}, "notes_on_the_results": {"doubts": ["Its saddle wasn't followed down to the reactants and the products."]}}], "notes_on_the_results": {"doubts": ["D3's coefficients for Ru switch near these structures, by a step of about 0.10 eV for each such atom, so HSE06-D3(BJ)'s values are less sure."]}}}, "comparison": {"about": "These are calculated steps on ideal slabs, and no forecast of whether or where a film grows, even where the methods agree. A rule that we built on such steps called 22 of 50 published cases of selective deposition rightly (44%), where always saying “no selectivity” gets 25. What follows comes from the same states as the rates above. The precursor's uptake is how often an empty site gains it for at least a second. Where the bound molecule stays that long, every collision is assumed to count, less any that a calculated saddle before that state turns back. Otherwise it's the collisions times the chance of its likeliest reaction that leaves its central atom there. It has a range where a product can fall back or carry that atom off, or where the whole molecule, if it ignored its neighbours, would fill most sites but leaves within a second, as the further step that uses that state up takes a second or no time. Where r²SCAN+rVV10 has a by-product leave within that second, its calculated exit is the further step, and gives no range. By our own criterion the inhibitor stays where a lone molecule takes the layer's form within 100 s at 100 Pa, and then can't return to the gas within a second. A form that loses an H to a metal, or an acidic one to a bare metallic nitride's N or a metal's adsorbed O (whose hop to the metal is assumed), stays instead unless it's over 0.2 eV uphill in free energy, with that H adsorbed or gone as H₂ at 0.1 Pa, and always where we lack the H's energy. The layer is then taken to be complete, unless heat removes one of its molecules, or takes one over the top of a scission on a metal (other than a β hydrogen's), within a second, which may only thin it, and the precursor then has no rate. Nor has it where a form that wouldn't last crosses such a top, or loses one of two fragments other than H, sooner than it returns to the gas. Otherwise, where no form stays the surface is taken to be clean, though a few molecules may still break there, and where only another form does, whose layer wasn't calculated, the precursor has no rate. A layer is full by our own cut-off on what a further molecule gains, and a missing molecule's site is as it was before the inhibitor came. Further bonds, cross-links and reactions of a molecule's leftover ligands are left out, and only a few sorts of loss were searched. A form that has given off a by-product is assumed not to return, though on a hydroxylated oxide it might, by taking a neighbouring OH's proton.", "the_inhibitor's_fate": {"TiN(100)": {"note": "These leave out a possible way of decomposing, which wasn't searched.", "r²SCAN+rVV10": ["stays", "stays", "stays"], "rev-vdW-DF2": ["stays", "stays", "stays"], "optB88-vdW": ["stays", "stays", "stays"]}, "SiO₂": {"r²SCAN+rVV10": ["is thinned by heat", "is thinned by heat", "is thinned by heat"], "rev-vdW-DF2": ["is thinned by heat", "is thinned by heat", "is thinned by heat"], "optB88-vdW": ["is thinned by heat", "is thinned by heat", "is thinned by heat"], "HSE06-D3(BJ)": ["stays", "is thinned by heat", "is thinned by heat"], "ωB97M-V": ["is thinned by heat", "is thinned by heat", "is thinned by heat"]}}, "log10_of_the_precursor's_uptake_on_TiN(100)_over_that_on_SiO₂": {"without the inhibitor": {"r²SCAN+rVV10": [6.3, "4.7 to 6.1", "4.1 to 5.6"], "rev-vdW-DF2": ["2.7 to 4.8", "2.4 to 3.5"], "optB88-vdW": ["2.0 to 3.1", 1.8]}}, "at_250_C": {"the inhibitor": "By r²SCAN+rVV10, on TiN(100) the inhibitor stays, and on SiO₂ it is thinned by heat. On TiN(100) the layer's form lasts only if the H that it loses is carried off. On TiN(100) the layer may decompose far sooner than calculated, by a scission that wasn't searched. On SiO₂ heat removes a better-held molecule of the layer in about 10^-3 s (C₂H₃O₂* + H* → AcOH, +1.6 eV), but that uses up the acidic H, and so only thins it. What that leaves can differ from the calculated gap.", "without the inhibitor": "By r²SCAN+rVV10, on TiN(100) the precursor is taken up by reacting (RuCpEt(CO)₂ → Ru(C₅H₅)(CO)₂* + Et*), at about 10^3 s⁻¹, or at about 10^4 s⁻¹ if the whole molecule, which fills most sites but leaves within a second, is used up at once. On TiN(100) that uptake is an empty site's, but most sites hold the whole molecule, and so react at about 10^1 s⁻¹. On SiO₂ the precursor is taken up by reacting (O–H* + RuCpEt(CO)₂ → O–Ru(C₅H₅)(CO)₂* + C₂H₆), at very roughly 10^-2 s⁻¹. On SiO₂ the top is approximate, so the rate is rough. Its calculated uptake is at least tenfold faster on TiN(100) by all 3 methods. It's over 1 s⁻¹ on both by optB88-vdW."}}}